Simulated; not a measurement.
{"film": "amorphous In–Zn oxide (In:Zn = 2:1)", "defect": "one Cl in place of an O", "method": "Plane-wave PAW DFT in our DFT code, at the one k-point (¼, ¼, ¼) and at the film's own fixed lattice. r²SCAN found the structures, with the middle of a smooth cutoff at 330 eV in the searches and then at 540 eV. HSE06, DD-PBE0 and HISS are single points at those structures, at 510 eV. DD-PBE0 has 1/ε∞ = 0.246 of exact exchange, by the film's calculated ε∞, and HISS is a double range-separated hybrid. An even number of electrons was relaxed without spin, and then tested for a lower magnetic state in r²SCAN, but not in the hybrids. \"HSE06, relaxed\" is no single point, but has each structure converged again in HSE06. At each charge DFT relaxed starting structures about the site. Where a first round of those gave a form of the wanted sort, with an even number of electrons, a learned potential proposed more. The lowest form of that sort was taken, which needn't be the lowest in the cell. Where hops were searched, it then settled, step by step, into any lower minimum that it reaches with its charge kept, either over less than 0.2 eV or, if that minimum is no hop away, by a way no higher than its lowest hop. The film wasn't annealed about it. At +1 it's the ion Cl⁻ at the chosen O's site, or within 2.5 Å of it. At −1, r²SCAN searched for a form that traps two further electrons on metals, of which one lies within 4.2 Å of that site or of the ion. Where there is none, or the level (+1/−1) lies over the conduction edge, it's a shallow donor as far as this search shows, and any such trap is at most metastable. Its starts had the ion at or beside its site, so that form and level are for an ion that has had no time to diffuse away. Parting into a neutral vacancy and a distant ion is often lower, and is estimated apart, where both were calculated. That adds the vacancy's formation energy to that of the added ion that is its cell's lowest in r²SCAN, with no interaction or barrier. Charge 0 wasn't searched, since all three traps of one electron that we tested gave it to the band in a larger cell. A formation energy has the Fermi level at the same method's conduction edge, counts Cl from ½Cl₂ and O from ½O₂ at rest, and has Kumagai and Oba's correction for a charge's images. A level (q/q′) is the Fermi level at which those charges' lowest forms tie. Unless they say otherwise, levels are counted from the same method's conduction edge in the perfect cell, with its atoms at rest, so a positive one is in the band. The valence edge is that cell's highest filled level, and a level under it means that the holes would rather be in the band. Two charges' forms may lie at different places, and what is calculated from both then includes the energy of that move. A site that has no such form, as one that traps nothing, has no value. Two sites that lead to one form count once. Each quantity is over the sites that have it in all the methods shown, if there are at least four, and a method that lacks over a fifth of its sites isn't shown. Any groups are by the metals about the defect's anion, or for a level or a filling about the O that was taken out.", "film's_making": "The film is modelled by 8 cubic, periodic and stoichiometric cells of 168 atoms, with no surface and no hydrogen of their own. A learned potential cooled each from a melt, at 30 K/ps from 1,900 to 700 K, at no pressure. Most compositions were cooled more slowly, but those like this one then tend to crystallise. r²SCAN relaxed the cells to zero pressure, though a cube keeps a shear stress of about 1 GPa, and aged them: it put a vacancy (neutral, and +2) or a proton at each O, or a hydride beside each metal atom, relaxed, undid that and relaxed again, and kept any form that was over 0.04 eV lower with no O–O or metal–metal bond. A wider search can still find lower ones. A sputtered or ALD film isn't made so, and its structure may differ.", "known_errors": {"levels": "At 30 sites of ten such defects in three compositions, r²SCAN's search was repeated with up to twice the starts and other random shakes. Of their 55 forms, 51 kept their energy within 0.05 eV. The other four differed by 0.3 to 0.5 eV (20 to 35% of r²SCAN's mean gap), two each way, so a search can miss a lower form. The two that fell were among the five traps beside F or Cl, so the level (+1/−1) may well be too high, there by 0.15 eV. In cells four times as large, relaxed again in r²SCAN at the lower cutoff and with no new search, 55 formation energies moved by 0.13 eV, and 39 levels by 0.12 (root mean squares; both about 9% of that gap). Those of charged added O, of two holes and of two trapped electrons moved by up to 0.5. At the same structures, 16 r²SCAN levels differed in VASP by 0.04 eV, and 47 formation energies by 0.08 (root mean squares; 3 and 6% of that gap). At 15 sites this defect's formation energy at +1 was higher there, by 0.13 eV (9%) on average, for a reason that we haven't traced. From each method's conduction edge, 27 two-electron levels of added O, and of N, F or Cl in an O's place, lay on average 0.60 eV higher in r²SCAN than in the RPA with G₀W₀'s edge, and 0.42 higher in HSE06 (20 and 14% of G₀W₀'s gap). DD-PBE0's and HISS's differed from the RPA's by 2 and 4% of it (root mean squares)."}, "lab_check": {"levels": "No energy or level of this defect in an amorphous film was compared with a measurement, so those and their trends with composition are unchecked. In crystals, the enthalpies of making ZnCl₂, GaCl₃ and InCl₃ from their metals' oxides and Cl₂, with O₂ given off, were compared with measured ones, at 298 K and with r²SCAN's harmonic modes. HSE06's were 0.06 eV off for each Cl (a root mean square; 25% of these small enthalpies), within our bar of 0.2 eV, r²SCAN's 28%, DD-PBE0's 24% and HISS's 9%. HSE06's changes between metals were off by 12% of the measured changes, within our bar of 50%. None has dispersion, which would lower these open crystals, so errors may cancel there. HSE06's gap of amorphous InGaZnO₄ is 21% under measured ones, and DD-PBE0's and HISS's are 8 to 9% over."}, "density_g/cm³": 6.48, "sites": "8 in 8 cells, each an O that was chosen at random, apart from its cell's others", "of_which_had_their_hops_searched,_and_so_could_settle_lower": 8, "mean_gap_eV": {"r²SCAN": 0.86, "HSE06": 1.9, "DD-PBE0": 2.55, "HISS": 2.78, "HSE06, relaxed": 1.98}, "sites_with_a_form_from_r²SCAN's_search,_by_charge": {"+1": 8, "−1": 6}, "sites_with_no_trap_for_further_electrons_at_the_defect_in_r²SCAN,_which_alone_searched_them": 2, "the formation energy at charge +1, in eV": {"sites": 8, "mean": {"r²SCAN": 0.63, "HSE06": 0.87, "DD-PBE0": 1.16, "HISS": 1.26, "HSE06, relaxed": 0.91}, "standard_deviation": {"r²SCAN": 0.43, "HSE06": 0.44, "DD-PBE0": 0.44, "HISS": 0.47, "HSE06, relaxed": 0.45}, "least": {"r²SCAN": -0.17, "HSE06": 0.11, "DD-PBE0": 0.39, "HISS": 0.55, "HSE06, relaxed": 0.12}, "most": {"r²SCAN": 1.12, "HSE06": 1.34, "DD-PBE0": 1.63, "HISS": 1.84, "HSE06, relaxed": 1.46}, "note": "At 2 of the 8 sites r²SCAN found no trap for further electrons at the defect."}, "the Fermi level at which the ion at charge +1 would take two electrons and part into a neutral vacancy and a distant ion, from the conduction edge, in eV": {"sites": 6, "mean": {"r²SCAN": 0.99, "HSE06": 0.85, "DD-PBE0": 0.56, "HISS": 0.56, "HSE06, relaxed": 0.8}, "standard_deviation": {"r²SCAN": 0.18, "HSE06": 0.16, "DD-PBE0": 0.16, "HISS": 0.2, "HSE06, relaxed": 0.16}, "least": {"r²SCAN": 0.85, "HSE06": 0.68, "DD-PBE0": 0.39, "HISS": 0.21, "HSE06, relaxed": 0.64}, "most": {"r²SCAN": 1.34, "HSE06": 1.1, "DD-PBE0": 0.82, "HISS": 0.74, "HSE06, relaxed": 1.07}, "note": "Those that have it needn't be typical. At 2 of the 6 the vacancy is shallow in r²SCAN."}, "the energy of filling the same site's vacancy from ½Cl₂, from charge 0 to +1, with electrons at the conduction edge, in eV": {"sites": 6, "mean": {"HSE06": -2.15, "DD-PBE0": -1.89, "HISS": -2.17, "HSE06, relaxed": -2.11}, "standard_deviation": {"r²SCAN": 0.31, "HSE06": 0.27, "DD-PBE0": 0.27, "HISS": 0.29, "HSE06, relaxed": 0.26}, "least": {"r²SCAN": -3.04, "HSE06": -2.46, "DD-PBE0": -2.19, "HISS": -2.4, "HSE06, relaxed": -2.4}, "most": {"r²SCAN": -2.32, "HSE06": -1.76, "DD-PBE0": -1.48, "HISS": -1.64, "HSE06, relaxed": -1.74}, "note": "Those that have it needn't be typical."}, "the energy of filling the same site's vacancy from ½Cl₂, from charge +2 to +1, with electrons at the conduction edge, in eV": {"sites": 7, "mean": {"r²SCAN": -1.55, "HSE06": -1.38, "DD-PBE0": -1.68, "HISS": -1.98, "HSE06, relaxed": -1.41}, "standard_deviation": {"r²SCAN": 1.11, "HSE06": 1.12, "DD-PBE0": 1.12, "HISS": 1.18, "HSE06, relaxed": 1.09}, "least": {"r²SCAN": -3.41, "HSE06": -3.26, "DD-PBE0": -3.57, "HISS": -3.89, "HSE06, relaxed": -3.27}, "most": {"r²SCAN": -0.43, "HSE06": -0.29, "DD-PBE0": -0.59, "HISS": -0.73, "HSE06, relaxed": -0.35}}, "the formation energy at charge −1, in eV": {"sites": 6, "mean": {"r²SCAN": 3.1, "HSE06": 3.02, "DD-PBE0": 2.73, "HISS": 2.81, "HSE06, relaxed": 2.98}, "standard_deviation": {"r²SCAN": 0.72, "HSE06": 0.75, "DD-PBE0": 0.75, "HISS": 0.86, "HSE06, relaxed": 0.75}, "least": {"r²SCAN": 2.36, "HSE06": 2.05, "DD-PBE0": 1.77, "HISS": 1.54, "HSE06, relaxed": 2.0}, "most": {"r²SCAN": 4.1, "HSE06": 4.1, "DD-PBE0": 3.81, "HISS": 4.11, "HSE06, relaxed": 4.05}, "note": "Those that have it needn't be typical. At 2 of the 8 sites r²SCAN found no trap for further electrons at the defect. At 6 of the 6 the trap is shallow in r²SCAN, and a larger cell may not hold it."}}